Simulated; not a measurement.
{"formula": "Ir5Zn2GaB2", "space_group": "P4/mbm", "property": "plasma frequency and Fermi velocity", "method": {"name": "r²SCAN", "program": "The DFT code and BoltzTraP2 26.3.1", "known_error": "In our tests on 28 metals, its plasma frequencies missed the measured ones by 13% in the median and were mostly too high, most of all in the magnets Fe and FeSn, at 1.7 and 2.6 times the measured."}, "notes": ["BoltzTraP2 interpolated the bands from 230 irreducible k-points. The sums over the Fermi surface are at 300 K, without spin–orbit coupling. The plasma frequency is Drude's, unscreened. All electrons are taken to have one mean free path λ, which isn't calculated. Correlations that make electrons heavier are left out."], "values": {"plasma_frequency_eV": 4.46, "rms_fermi_velocity_1e5_m_per_s": 6.28, "resistivity_times_mean_free_path_1e-16_ohm_m2": 17.2, "lowest_plasma_frequency_eV": 3.54, "highest_plasma_frequency_eV": 5.88, "resistivity_times_mean_free_path_along_best_axis_1e-16_ohm_m2": 10.3, "resistivity_times_mean_free_path_along_worst_axis_1e-16_ohm_m2": 25.9}, "structure": {"cell": {"a": 9.364, "c": 2.888}, "sites": [["Ir", "2c", 0, 0.5, 0.5], ["Ir", "8j", 0.0772, 0.2115, 0.5], ["Zn", "4g", 0.1757, 0.6757, 0], ["Ga", "2a", 0, 0, 0], ["B", "4g", 0.3731, 0.8731, 0]], "relaxed_in": "r²SCAN", "starting_structure": "a calculated one from the Alexandria database"}, "ground_state": {"method": "r²SCAN", "program": "dft", "energy_above_hull_meV_per_atom": 22, "magnetic_order": "none"}, "notes_on_the_results": {"notes": ["The plasma frequency is 3.54 eV in the ab plane and 5.88 along c, with a root mean square of 4.46. On their own k-mesh, these sums have 0.24 states per eV and atom at the Fermi level.", "The resistivity times λ is 25.9 × 10⁻¹⁶ Ω m² in the ab plane and 10.3 along c, with a harmonic mean of 17.2."]}, "run_times": {"this_property": ["r²SCAN single point with band energies, 5 runs (20 atoms, 162 k-points): from 11 s (bands at 45 k-points) to 59 s (bands at 320 k-points) on 16 vCPUs (Intel Xeon), summing to 2.4 min.", "BoltzTraP2, band interpolation and Boltzmann transport, 3 runs (20 atoms): from 5 s (11 bands, 45 irreducible k-points) to 8 s (12 bands, 230 irreducible k-points) on 4 vCPUs (Intel Xeon), summing to 19 s.", "Together these used 40 vCPU-minutes."]}}